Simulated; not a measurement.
{"formula": "AgMnS2", "space_group": "Cm", "property": "Bader charges", "method": {"name": "r²SCAN, with Bader's analysis of the density", "program": "our DFT code", "known_error": "In our tests on over 100 crystals, our DFT code's and VASP's mean charges of an element differed by 0.01 e in the median, and by about 0.3 e at most, in perchlorates, where our DFT code's match a calculation with all the electrons."}, "notes": ["A Bader charge is not an oxidation state: in a salt it's usually smaller, and in an alloy it also counts how the atoms share the space.", "Our own script averages the atoms' charges, and gives any maximum of the density on a bond between two like atoms of a non-metal or metalloid to those atoms.", "Electrons between the atoms, as in an electride, count as an atom's unless the density has a maximum there.", "The remaining notes are on the crystal's structure and ground state.", "Without a U, r²SCAN can turn an insulating sulfide or selenide with moments into a metal, as r²SCAN did GaV₄S₈ in our tests, though most such metals had no gap in HSE06 either.", "r²SCAN can give a metal moments that are too large, or that the real one lacks, and can choose the wrong order."], "caution": "The crystal's structure or ground state is in some doubt; see the notes after the results.", "structure": {"cell": {"a": 6.054, "b": 3.626, "c": 6.821, "beta": 91.25}, "sites": [["Ag", "2a", 0, 0, 0], ["Mn", "2a", 0.2746, 0, 0.5355], ["S", "2a", 0.6003, 0, 0.7425], ["S", "2a", 0.9432, 0, 0.3487]], "relaxed_in": "r²SCAN", "starting_structure": "a calculated one from the Alexandria database"}, "values": {"mean_charges_e": {"Ag": 0.44, "Mn": 1.34, "S": -0.89}, "mean_basin_volumes_Å3": {"Ag": 20.9, "Mn": 10.0, "S": 22.0}}, "ground_state": {"method": "r²SCAN", "program": "our DFT code", "energy_above_hull_meV_per_atom": 26, "magnetic_order": "antiferromagnetic"}, "notes_on_the_results": {"notes": ["The remaining notes are on the crystal's structure and ground state.", "The crystal's relaxation began in space group P3m1 with 4 atoms in the primitive cell, and didn't keep that symmetry.", "Against the structure on which the magnetic orders were first compared, the lowest one's relaxation strains the crystal by up to 2.5% and shifts atoms by up to 0.28 Å."]}, "run_times": {"this_property": ["Our DFT code, r²SCAN single point with Bader charges (8 atoms, 1,800 k-points, spin-polarised): 98 s on 16 vCPUs (AMD EPYC)."]}}